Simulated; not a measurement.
{"pair": "Li–Se", "atomic_numbers": [3, 34], "series": ["Short-range repulsion between Li and another atom", "Short-range repulsion between Se and another atom"], "about": "The energy of two neutral atoms as they're pushed together, over that of the separate atoms in the same method. It sets how an ion scatters and slows in plasma etching, sputtering and implantation. Each value is that of the lowest electronic state found with the nuclei at rest. A real collision can be too fast to stay in that state, and can eject electrons, and in a solid the neighbours change the last few eV.", "method": "All-electron calculations in PySCF, spin-unrestricted, with scalar relativity (spin-free X2C), Gaussian nuclei, density fitting and no spin–orbit coupling. The basis is Dyall's uncontracted all-electron triple-zeta one, to which we added even-tempered diffuse functions, and d and f functions in its gaps. It has no counterpoise correction. Of the functionals, r²SCAN is the main one, and only ωB97M-V has a term for dispersion.", "search": "At each distance r²SCAN searched the spins and the numbers of filled σ, π, δ and φ orbitals, in the like double-zeta basis, with real orbitals and the symmetry C2v. It moved one electron at a time, tried the neighbouring distances' configurations and orbitals, and tried opposite spins on the two atoms. The other methods ranked up to twelve of its configurations within 2 eV of its lowest, in that basis. Its own lowest few and each of theirs were then run in the triple-zeta basis, where each method gives its lowest. They all start from r²SCAN's orbitals, so they can miss a state that it puts higher or lacks, as where Hartree–Fock would part the two spins further, or slide into another of the same symmetry. No solution's stability was tested, so one may be a saddle point, and too high. For each free atom, up to eight within 2 eV were run in every method. A d-block atom was also run from every high-spin filling of its s and d orbitals, and of their hybrids. Under about 100 eV, Hartree–Fock then made a like search of its own for the pair, and gives the lower of its two results. MP2 and CCSD(T) weren't run on that search's states.", "correlated_methods": "CCSD(T) is unrestricted MP2 in the triple-zeta basis, plus the difference between CCSD(T) and MP2 in the double-zeta one, without its highest empty orbitals. For the pair it's the lowest over the configurations that are lowest in r²SCAN, ωB97M-V or MP2. A run with an amplitude over 0.6 has broken down, and isn't counted, for the pair or for an atom. CCSD(T) also needs the same Hartree–Fock determinant in both bases. So under 100 eV it isn't given where a jump in the difference between their MP2 correlation energies suggests otherwise, as at about 0.2% of points. MP2 and CCSD(T) correlate the outer 35 of the 37 electrons, and are given only at distances where a gap still lies between those and the rest. In MP2 tests of four heavy pairs that freeze shallow shells, that raised the repulsion by up to 4% at 20 to 110 eV, and by up to 16% at a few eV.", "formulas": "ZBL, Kr–C and Molière aren't calculations of this pair. They're the general screened Coulomb formulas that simulators of sputtering and implantation use, with the last two on Firsov's screening length, as in SDTrimSP's manual (Mutzke et al., report IPP 2019-02).", "numerical_checks": "A sample of 89 pairs was searched again, about twice as widely. Atoms with open d shells are the hardest to search, and there is one such atom in 39 of those pairs, and two in 14. Of the sample's 1845 distances, the second search was over 0.05 eV lower at 5 (at worst by 0.08 eV, for Mg–La at 2.2 Å, or 4% of its energy of 2.11 eV), and the first at 4 (at worst by 0.12 eV, for Br–Zr at 2 Å, or 7.1% of its energy of -1.67 eV). At 24 test geometries of 12 pairs, a much finer grid, exact integrals on the same density, and dropping fewer nearly dependent functions each moved r²SCAN's repulsion by at most 0.004 eV, and at most 0.7%.", "lab_check": "This sort of pair hasn't been checked against measurements, which we have only for pairs of noble gases. Pairs of noble gases missed our check against 26 curves of 14 pairs, which were fitted to the scattering of fast beams between 1954 and 1974, and mostly come from one review (Leonas, Sov. Phys. Usp. 15, 266 (1973)). At the middles of those curves, from 0.4 to 78 eV, r²SCAN's closest approach is off by a mean 5.4% (the mark was 5%, the signed mean is +3.7% and the worst 13%), CCSD(T)'s by 5.4% and the ZBL formula's by 9.7%. In its changes between pairs, of a mean 0.61 Å, r²SCAN is off by 21% (the mark was a third), with the right sign in 219 of the 222 over 0.1 Å.", "free_atoms_in_r²SCAN": {"Li": {"spin": 1, "highest_filled_level_eV": -3.26}, "Se": {"spin": 2, "highest_filled_level_eV": -5.98}}, "energies_eV": [{"distance_Å": 0.1, "r²SCAN": 7176.5, "LDA": 7173.5, "PBE0": 7175.9, "ωB97M-V": 7176.7, "Hartree–Fock": 7178.1, "MP2": 7175.7, "CCSD(T)": 7175.6, "ZBL": 7305.8, "Kr–C": 7370.3, "Molière": 7038.3}, {"distance_Å": 0.125, "r²SCAN": 4988.9, "LDA": 4985.6, "PBE0": 4988.3, "ωB97M-V": 4989.0, "Hartree–Fock": 4990.4, "MP2": 4988.2, "CCSD(T)": 4988.0, "ZBL": 5090.4, "Kr–C": 5127.4, "Molière": 4905.8}, {"distance_Å": 0.15, "r²SCAN": 3616.8, "LDA": 3613.9, "PBE0": 3616.4, "ωB97M-V": 3617.0, "Hartree–Fock": 3618.2, "MP2": 3616.1, "CCSD(T)": 3615.9, "ZBL": 3722.5, "Kr–C": 3750.0, "Molière": 3593.2}, {"distance_Å": 0.2, "r²SCAN": 2060.6, "LDA": 2058.4, "PBE0": 2060.3, "ωB97M-V": 2060.7, "Hartree–Fock": 2061.4, "MP2": 2059.6, "CCSD(T)": 2059.4, "ZBL": 2185.3, "Kr–C": 2213.5, "Molière": 2130.4}, {"distance_Å": 0.25, "r²SCAN": 1278.5, "LDA": 1276.5, "PBE0": 1278.4, "ωB97M-V": 1278.7, "Hartree–Fock": 1279.4, "MP2": 1277.7, "CCSD(T)": 1277.5, "ZBL": 1390.8, "Kr–C": 1423.3, "Molière": 1383.8}, {"distance_Å": 0.3, "r²SCAN": 853.0, "LDA": 850.6, "PBE0": 852.9, "ωB97M-V": 853.2, "Hartree–Fock": 854.3, "MP2": 852.3, "CCSD(T)": 852.3, "ZBL": 934.0, "Kr–C": 967.4, "Molière": 956.9}, {"distance_Å": 0.35, "r²SCAN": 603.0, "LDA": 600.3, "PBE0": 603.0, "ωB97M-V": 603.4, "Hartree–Fock": 605.2, "MP2": 602.7, "CCSD(T)": 602.8, "ZBL": 652.3, "Kr–C": 683.6, "Molière": 692.3}, {"distance_Å": 0.4, "r²SCAN": 442.9, "LDA": 440.0, "PBE0": 443.0, "ωB97M-V": 443.5, "Hartree–Fock": 446.1, "MP2": 443.0, "CCSD(T)": 443.3, "ZBL": 469.7, "Kr–C": 497.4, "Molière": 518.0}, {"distance_Å": 0.45, "r²SCAN": 331.1, "LDA": 328.3, "PBE0": 331.4, "ωB97M-V": 331.7, "Hartree–Fock": 334.9, "MP2": 331.4, "CCSD(T)": 331.7, "ZBL": 346.7, "Kr–C": 370.2, "Molière": 397.5}, {"distance_Å": 0.5, "r²SCAN": 248.9, "LDA": 246.3, "PBE0": 249.1, "ωB97M-V": 249.3, "Hartree–Fock": 252.4, "MP2": 249.1, "CCSD(T)": 249.4, "ZBL": 261.2, "Kr–C": 280.7, "Molière": 311.1}, {"distance_Å": 0.6, "r²SCAN": 142.5, "LDA": 140.5, "PBE0": 142.7, "ωB97M-V": 142.7, "Hartree–Fock": 145.1, "MP2": 142.5, "CCSD(T)": 142.7, "ZBL": 155.7, "Kr–C": 168.7, "Molière": 198.6}, {"distance_Å": 0.7, "r²SCAN": 84.54, "LDA": 82.85, "PBE0": 84.71, "ωB97M-V": 84.68, "Hartree–Fock": 86.69, "MP2": 84.48, "CCSD(T)": 84.6, "ZBL": 97.6, "Kr–C": 106.3, "Molière": 131.7}, {"distance_Å": 0.8, "r²SCAN": 52.61, "LDA": 51.1, "PBE0": 52.75, "ωB97M-V": 52.7, "Hartree–Fock": 54.53, "MP2": 52.59, "CCSD(T)": 52.66, "ZBL": 63.57, "Kr–C": 69.48, "Molière": 89.65}, {"distance_Å": 0.9, "r²SCAN": 34.33, "LDA": 32.96, "PBE0": 34.44, "ωB97M-V": 34.39, "Hartree–Fock": 36.15, "MP2": 34.4, "CCSD(T)": 34.42, "ZBL": 42.64, "Kr–C": 46.75, "Molière": 62.13}, {"distance_Å": 1.0, "r²SCAN": 23.15, "LDA": 21.91, "PBE0": 23.22, "ωB97M-V": 23.17, "Hartree–Fock": 24.9, "MP2": 23.3, "CCSD(T)": 23.29, "ZBL": 29.28, "Kr–C": 32.21, "Molière": 43.65}, {"distance_Å": 1.1, "r²SCAN": 15.63, "LDA": 14.5, "PBE0": 15.66, "ωB97M-V": 15.6, "Hartree–Fock": 17.3, "MP2": 15.8, "CCSD(T)": 15.8, "ZBL": 20.49, "Kr–C": 22.61, "Molière": 30.99}, {"distance_Å": 1.2, "r²SCAN": 10.24, "LDA": 9.203, "PBE0": 10.26, "ωB97M-V": 10.19, "Hartree–Fock": 11.84, "MP2": 10.4, "CCSD(T)": 10.4, "ZBL": 14.58, "Kr–C": 16.12, "Molière": 22.19}, {"distance_Å": 1.3, "r²SCAN": 6.33, "LDA": 5.386, "PBE0": 6.347, "ωB97M-V": 6.265, "Hartree–Fock": 7.86, "MP2": 6.466, "CCSD(T)": 6.473, "ZBL": 10.52, "Kr–C": 11.64, "Molière": 16.0}, {"distance_Å": 1.4, "r²SCAN": 3.507, "LDA": 2.66, "PBE0": 3.533, "ωB97M-V": 3.443, "Hartree–Fock": 4.965, "MP2": 3.632, "CCSD(T)": 3.638, "ZBL": 7.687, "Kr–C": 8.486, "Molière": 11.61}, {"distance_Å": 1.5, "r²SCAN": 1.494, "LDA": 0.742, "PBE0": 1.535, "ωB97M-V": 1.44, "Hartree–Fock": 2.888, "MP2": 1.617, "CCSD(T)": 1.62, "ZBL": 5.683, "Kr–C": 6.24, "Molière": 8.466}, {"distance_Å": 1.6, "r²SCAN": 0.086, "LDA": -0.584, "PBE0": 0.143, "ωB97M-V": 0.044, "Hartree–Fock": 1.426, "MP2": 0.213, "CCSD(T)": 0.211, "ZBL": 4.247, "Kr–C": 4.62, "Molière": 6.202}, {"distance_Å": 1.8, "r²SCAN": -1.678, "LDA": -2.214, "PBE0": -1.618, "ωB97M-V": -1.721, "Hartree–Fock": -0.45, "MP2": -1.56, "CCSD(T)": -1.567, "ZBL": 2.442, "Kr–C": 2.575, "Molière": 3.366}, {"distance_Å": 2.0, "r²SCAN": -2.645, "LDA": -3.094, "PBE0": -2.561, "ωB97M-V": -2.665, "Hartree–Fock": -1.477, "MP2": -2.508, "CCSD(T)": -2.52, "ZBL": 1.454, "Kr–C": 1.459, "Molière": 1.849}], "closest_approach": {"about": "The turning point of a head-on collision with that energy in the centre-of-mass frame, by interpolating each method's energies.", "values": [{"energy_eV": 1, "distance_Å": {"r²SCAN": 1.531, "LDA": 1.484, "PBE0": 1.534, "ωB97M-V": 1.528, "Hartree–Fock": 1.636, "MP2": 1.54, "CCSD(T)": 1.54, "ZBL": 2.152, "Kr–C": 2.136, "Molière": 2.209}, "formulas'_errors_in_%_of_r²SCAN's_distance": {"ZBL": 40.5, "Kr–C": 39.5, "Molière": 44.3}, "of_the_methods_but_Hartree–Fock": {"spread_in_%_of_r²SCAN's_distance": 3.6, "against_ZBL": "all stop the atoms closer together"}}, {"energy_eV": 3, "distance_Å": {"r²SCAN": 1.422, "LDA": 1.385, "PBE0": 1.423, "ωB97M-V": 1.419, "Hartree–Fock": 1.494, "MP2": 1.428, "CCSD(T)": 1.428, "ZBL": 1.724, "Kr–C": 1.747, "Molière": 1.838}, "formulas'_errors_in_%_of_r²SCAN's_distance": {"ZBL": 21.2, "Kr–C": 22.8, "Molière": 29.2}, "of_the_methods_but_Hartree–Fock": {"spread_in_%_of_r²SCAN's_distance": 3.0, "against_ZBL": "all stop the atoms closer together"}}, {"energy_eV": 10, "distance_Å": {"r²SCAN": 1.205, "LDA": 1.183, "PBE0": 1.206, "ωB97M-V": 1.204, "Hartree–Fock": 1.242, "MP2": 1.209, "CCSD(T)": 1.209, "ZBL": 1.316, "Kr–C": 1.348, "Molière": 1.447}, "formulas'_errors_in_%_of_r²SCAN's_distance": {"ZBL": 9.2, "Kr–C": 11.8, "Molière": 20.1}, "of_the_methods_but_Hartree–Fock": {"spread_in_%_of_r²SCAN's_distance": 2.2, "against_ZBL": "all stop the atoms closer together"}}, {"energy_eV": 30, "distance_Å": {"r²SCAN": 0.934, "LDA": 0.923, "PBE0": 0.934, "ωB97M-V": 0.934, "Hartree–Fock": 0.949, "MP2": 0.935, "CCSD(T)": 0.935, "ZBL": 0.993, "Kr–C": 1.02, "Molière": 1.11}, "formulas'_errors_in_%_of_r²SCAN's_distance": {"ZBL": 6.4, "Kr–C": 9.2, "Molière": 18.8}, "of_the_methods_but_Hartree–Fock": {"spread_in_%_of_r²SCAN's_distance": 1.3, "against_ZBL": "all stop the atoms closer together"}}, {"energy_eV": 100, "distance_Å": {"r²SCAN": 0.667, "LDA": 0.663, "PBE0": 0.667, "ωB97M-V": 0.667, "Hartree–Fock": 0.671, "MP2": 0.667, "CCSD(T)": 0.667, "ZBL": 0.695, "Kr–C": 0.714, "Molière": 0.771}, "formulas'_errors_in_%_of_r²SCAN's_distance": {"ZBL": 4.2, "Kr–C": 7.1, "Molière": 15.6}, "of_the_methods_but_Hartree–Fock": {"spread_in_%_of_r²SCAN's_distance": 0.6, "against_ZBL": "all stop the atoms closer together"}}, {"energy_eV": 300, "distance_Å": {"r²SCAN": 0.4672, "LDA": 0.4656, "PBE0": 0.4674, "ωB97M-V": 0.4675, "Hartree–Fock": 0.4694, "MP2": 0.4674, "CCSD(T)": 0.4676, "ZBL": 0.4751, "Kr–C": 0.4877, "Molière": 0.508}, "formulas'_errors_in_%_of_r²SCAN's_distance": {"ZBL": 1.7, "Kr–C": 4.4, "Molière": 8.7}, "of_the_methods_but_Hartree–Fock": {"spread_in_%_of_r²SCAN's_distance": 0.4, "against_ZBL": "all stop the atoms closer together"}}, {"energy_eV": 1000, "distance_Å": {"r²SCAN": 0.2794, "LDA": 0.2791, "PBE0": 0.2794, "ωB97M-V": 0.2794, "Hartree–Fock": 0.2795, "MP2": 0.2793, "CCSD(T)": 0.2793, "ZBL": 0.291, "Kr–C": 0.2955, "Molière": 0.2936}, "formulas'_errors_in_%_of_r²SCAN's_distance": {"ZBL": 4.2, "Kr–C": 5.8, "Molière": 5.1}, "of_the_methods_but_Hartree–Fock": {"spread_in_%_of_r²SCAN's_distance": 0.1, "against_ZBL": "all stop the atoms closer together"}}, {"energy_eV": 3000, "distance_Å": {"r²SCAN": 0.1656, "LDA": 0.1655, "PBE0": 0.1656, "ωB97M-V": 0.1656, "Hartree–Fock": 0.1656, "MP2": 0.1656, "CCSD(T)": 0.1656, "ZBL": 0.1691, "Kr–C": 0.1699, "Molière": 0.1661}, "formulas'_errors_in_%_of_r²SCAN's_distance": {"ZBL": 2.1, "Kr–C": 2.6, "Molière": 0.3}, "of_the_methods_but_Hartree–Fock": {"spread_in_%_of_r²SCAN's_distance": 0.0, "against_ZBL": "all stop the atoms closer together"}}]}, "momentum_transfer_cross_section": {"about": "The classical scattering integral of 1 − cos θ over the impact area, at that energy in the centre-of-mass frame, by our own quadrature. A calculated curve counts only where it's positive, so the pair's attraction is left out. The nuclear stopping is the energy that the moving atom loses to one at rest, integrated over the impact area, and so is that area times half its loss in a head-on collision. It's for the elements' mean masses, and leaves out electronic stopping.", "values": [{"energy_eV": 100, "area_Å²": {"r²SCAN": 1.76, "LDA": 1.73, "PBE0": 1.76, "ωB97M-V": 1.76, "Hartree–Fock": 1.79, "MP2": 1.76, "CCSD(T)": 1.76, "ZBL": 1.92, "Kr–C": 2.03, "Molière": 2.4}, "formulas'_errors_in_%_of_r²SCAN's_area": {"ZBL": 9.5, "Kr–C": 15.7, "Molière": 36.9}, "nuclear_stopping": {"Li on Se": {"energy_in_the_laboratory_eV": 109, "eV_Å²": {"r²SCAN": 28.4, "ZBL": 31.1}}, "Se on Li": {"energy_in_the_laboratory_eV": 1238, "eV_Å²": {"r²SCAN": 323.0, "ZBL": 354.0}}}}, {"energy_eV": 300, "area_Å²": {"r²SCAN": 0.901, "LDA": 0.895, "PBE0": 0.902, "ωB97M-V": 0.902, "Hartree–Fock": 0.91, "MP2": 0.901, "CCSD(T)": 0.902, "ZBL": 0.944, "Kr–C": 0.997, "Molière": 1.13}, "formulas'_errors_in_%_of_r²SCAN's_area": {"ZBL": 4.8, "Kr–C": 10.7, "Molière": 25.1}, "nuclear_stopping": {"Li on Se": {"energy_in_the_laboratory_eV": 326, "eV_Å²": {"r²SCAN": 43.7, "ZBL": 45.8}}, "Se on Li": {"energy_in_the_laboratory_eV": 3714, "eV_Å²": {"r²SCAN": 497.0, "ZBL": 521.0}}}}, {"energy_eV": 1000, "area_Å²": {"r²SCAN": 0.359, "LDA": 0.358, "PBE0": 0.359, "ωB97M-V": 0.36, "Hartree–Fock": 0.361, "MP2": 0.359, "CCSD(T)": 0.359, "ZBL": 0.381, "Kr–C": 0.397, "Molière": 0.41}, "formulas'_errors_in_%_of_r²SCAN's_area": {"ZBL": 6.0, "Kr–C": 10.6, "Molière": 14.1}, "nuclear_stopping": {"Li on Se": {"energy_in_the_laboratory_eV": 1088, "eV_Å²": {"r²SCAN": 58.1, "ZBL": 61.5}}, "Se on Li": {"energy_in_the_laboratory_eV": 12379, "eV_Å²": {"r²SCAN": 661.0, "ZBL": 700.0}}}}, {"energy_eV": 3000, "area_Å²": {"r²SCAN": 0.134, "LDA": 0.134, "PBE0": 0.134, "ωB97M-V": 0.134, "Hartree–Fock": 0.134, "MP2": 0.134, "CCSD(T)": 0.134, "ZBL": 0.143, "Kr–C": 0.146, "Molière": 0.142}, "formulas'_errors_in_%_of_r²SCAN's_area": {"ZBL": 6.4, "Kr–C": 8.7, "Molière": 5.9}, "nuclear_stopping": {"Li on Se": {"energy_in_the_laboratory_eV": 3264, "eV_Å²": {"r²SCAN": 64.9, "ZBL": 69.1}}, "Se on Li": {"energy_in_the_laboratory_eV": 37137, "eV_Å²": {"r²SCAN": 739.0, "ZBL": 786.0}}}}]}, "electronic_states": {"about": "In r²SCAN. The screening is the energy as a share of the bare nuclei's repulsion. The spin is the excess of electrons with one spin over those with the other, or 2S. Where S² is well over S(S + 1), the determinant mixes several spin states, and its spin needn't be the true ground state's. Other methods' spins are given where their lowest configuration's differs. A dipole is positive if the second atom's end is. The next configuration's energy is over the lowest's, and is given only where one that was run lies within 1 eV. It has to differ in its numbers of σ, π, δ or φ electrons, or of doubly filled orbitals.", "values": [{"distance_Å": 0.1, "screening": 0.489, "electrons": "17 σ, 16 π, 4 δ", "spin": 1, "S²": 0.75, "highest_filled_level_eV": -2.39, "dipole_D": 2.04, "starts_tried": 7}, {"distance_Å": 0.125, "screening": 0.425, "electrons": "17 σ, 16 π, 4 δ", "spin": 1, "S²": 0.75, "highest_filled_level_eV": -2.35, "dipole_D": 2.59, "starts_tried": 8}, {"distance_Å": 0.15, "screening": 0.369, "electrons": "17 σ, 16 π, 4 δ", "spin": 1, "S²": 0.75, "highest_filled_level_eV": -2.33, "dipole_D": 3.03, "starts_tried": 8}, {"distance_Å": 0.2, "screening": 0.281, "electrons": "17 σ, 16 π, 4 δ", "spin": 1, "S²": 0.75, "highest_filled_level_eV": -2.37, "dipole_D": 3.38, "starts_tried": 8}, {"distance_Å": 0.25, "screening": 0.218, "electrons": "17 σ, 16 π, 4 δ", "spin": 1, "S²": 0.75, "highest_filled_level_eV": -2.4, "dipole_D": 3.56, "starts_tried": 8}, {"distance_Å": 0.3, "screening": 0.174, "electrons": "17 σ, 16 π, 4 δ", "spin": 1, "S²": 0.75, "highest_filled_level_eV": -2.42, "dipole_D": 3.69, "starts_tried": 8}, {"distance_Å": 0.35, "screening": 0.144, "electrons": "17 σ, 16 π, 4 δ", "spin": 1, "S²": 0.75, "highest_filled_level_eV": -2.46, "dipole_D": 3.87, "starts_tried": 6}, {"distance_Å": 0.4, "screening": 0.121, "electrons": "17 σ, 16 π, 4 δ", "spin": 1, "S²": 0.75, "highest_filled_level_eV": -2.6, "dipole_D": 3.93, "starts_tried": 6}, {"distance_Å": 0.45, "screening": 0.101, "electrons": "17 σ, 16 π, 4 δ", "spin": 1, "S²": 0.75, "highest_filled_level_eV": -2.92, "dipole_D": 3.45, "starts_tried": 6}, {"distance_Å": 0.5, "screening": 0.0847, "electrons": "17 σ, 16 π, 4 δ", "spin": 1, "S²": 0.75, "highest_filled_level_eV": -3.39, "dipole_D": 2.68, "starts_tried": 6}, {"distance_Å": 0.6, "screening": 0.0582, "electrons": "17 σ, 16 π, 4 δ", "spin": 1, "S²": 0.76, "highest_filled_level_eV": -4.08, "dipole_D": 1.82, "starts_tried": 5}, {"distance_Å": 0.7, "screening": 0.0403, "electrons": "17 σ, 16 π, 4 δ", "spin": 1, "S²": 0.76, "highest_filled_level_eV": -4.25, "dipole_D": 1.5, "starts_tried": 5}, {"distance_Å": 0.8, "screening": 0.0287, "electrons": "17 σ, 16 π, 4 δ", "spin": 1, "S²": 0.76, "highest_filled_level_eV": -4.22, "dipole_D": 1.13, "starts_tried": 5}, {"distance_Å": 0.9, "screening": 0.021, "electrons": "17 σ, 16 π, 4 δ", "spin": 1, "S²": 0.76, "highest_filled_level_eV": -4.18, "dipole_D": 0.3, "starts_tried": 5}, {"distance_Å": 1.0, "screening": 0.0158, "electrons": "17 σ, 16 π, 4 δ", "spin": 1, "S²": 0.76, "highest_filled_level_eV": -4.18, "dipole_D": -1.19, "starts_tried": 5}, {"distance_Å": 1.1, "screening": 0.0117, "electrons": "17 σ, 16 π, 4 δ", "spin": 1, "S²": 0.75, "highest_filled_level_eV": -4.39, "dipole_D": -2.57, "starts_tried": 5}, {"distance_Å": 1.2, "screening": 0.00837, "electrons": "17 σ, 16 π, 4 δ", "spin": 1, "S²": 0.75, "highest_filled_level_eV": -4.99, "dipole_D": -3.06, "starts_tried": 6}, {"distance_Å": 1.3, "screening": 0.0056, "electrons": "17 σ, 16 π, 4 δ", "spin": 1, "S²": 0.75, "highest_filled_level_eV": -5.64, "dipole_D": -3.29, "starts_tried": 6}, {"distance_Å": 1.4, "screening": 0.00334, "electrons": "17 σ, 16 π, 4 δ", "spin": 1, "S²": 0.75, "highest_filled_level_eV": -6.03, "dipole_D": -3.53, "starts_tried": 6}, {"distance_Å": 1.5, "screening": 0.00153, "electrons": "17 σ, 16 π, 4 δ", "spin": 1, "S²": 0.76, "highest_filled_level_eV": -5.81, "dipole_D": -3.81, "next_configuration_eV": 0.89, "starts_tried": 6}, {"distance_Å": 1.6, "screening": 9.32e-05, "electrons": "17 σ, 16 π, 4 δ", "spin": 1, "S²": 0.76, "highest_filled_level_eV": -5.61, "dipole_D": -4.14, "next_configuration_eV": 0.44, "starts_tried": 6}, {"distance_Å": 1.8, "screening": -0.00206, "electrons": "18 σ, 15 π, 4 δ", "spin": 1, "S²": 0.75, "highest_filled_level_eV": -5.12, "dipole_D": -5.59, "next_configuration_eV": 0.16, "starts_tried": 6}, {"distance_Å": 2.0, "screening": -0.0036, "electrons": "18 σ, 15 π, 4 δ", "spin": 1, "S²": 0.75, "highest_filled_level_eV": -4.83, "dipole_D": -6.15, "next_configuration_eV": 0.48, "starts_tried": 6}]}, "convergence_with_the_basis": [{"distance_Å": 0.15, "r²SCAN_eV": {"double_zeta": 3627.9, "triple_zeta": 3616.8, "quadruple_zeta": 3615.5}, "triple_over_quadruple_in_%": 0.0}, {"distance_Å": 0.45, "r²SCAN_eV": {"double_zeta": 332.4, "triple_zeta": 331.1, "quadruple_zeta": 331.0}, "triple_over_quadruple_in_%": 0.0}, {"distance_Å": 0.9, "r²SCAN_eV": {"double_zeta": 34.52, "triple_zeta": 34.33, "quadruple_zeta": 34.3}, "triple_over_quadruple_in_%": 0.1}, {"distance_Å": 1.4, "r²SCAN_eV": {"double_zeta": 3.539, "triple_zeta": 3.507, "quadruple_zeta": 3.499}, "triple_over_quadruple_in_%": 0.2}], "against_VASP": {"about": "How close VASP's PAW files can come. These are other runs than those above: r²SCAN without spin and with Fermi smearing of 0.3 eV, for the pair and its atoms, so that both codes treat spin and occupations alike. The values are free energies. VASP had its PBE-made files, a cubic box of 11 Å and the stated cutoff. Its error is against PySCF with all electrons, and includes those of its frozen cores, its overlapping spheres, its cutoff and its box, and that of PySCF's basis. The box's reached 3.5% in tests with Cs, at 3 eV. VASP's error is given as a percentage only where the all-electron repulsion is over 3 eV. A null is a run that didn't converge or finish, as VASP's may not where its spheres overlap far.", "values": [{"distance_Å": 0.6, "all_electrons_eV": 142.4, "VASP_eV": {"Li and Se at 400 eV": 64.33, "Li_sv and Se at 500 eV": 87.4, "Li_AE_GW and Se_sv_GW at 900 eV": 210.6}, "error_in_%": {"Li and Se at 400 eV": -54.8, "Li_sv and Se at 500 eV": -38.6, "Li_AE_GW and Se_sv_GW at 900 eV": 48.0}}, {"distance_Å": 0.7, "all_electrons_eV": 84.42, "VASP_eV": {"Li and Se at 400 eV": 48.15, "Li_sv and Se at 500 eV": 23.16, "Li_AE_GW and Se_sv_GW at 900 eV": 113.9}, "error_in_%": {"Li and Se at 400 eV": -43.0, "Li_sv and Se at 500 eV": -72.6, "Li_AE_GW and Se_sv_GW at 900 eV": 35.0}}, {"distance_Å": 0.8, "all_electrons_eV": 52.47, "VASP_eV": {"Li and Se at 400 eV": 36.9, "Li_sv and Se at 500 eV": -8.832, "Li_AE_GW and Se_sv_GW at 900 eV": 64.67}, "error_in_%": {"Li and Se at 400 eV": -29.7, "Li_sv and Se at 500 eV": -116.8, "Li_AE_GW and Se_sv_GW at 900 eV": 23.3}}, {"distance_Å": 0.9, "all_electrons_eV": 34.17, "VASP_eV": {"Li and Se at 400 eV": 28.46, "Li_sv and Se at 500 eV": -14.49, "Li_AE_GW and Se_sv_GW at 900 eV": 39.16}, "error_in_%": {"Li and Se at 400 eV": -16.7, "Li_sv and Se at 500 eV": -142.4, "Li_AE_GW and Se_sv_GW at 900 eV": 14.6}}, {"distance_Å": 1.0, "all_electrons_eV": 22.99, "VASP_eV": {"Li and Se at 400 eV": 21.53, "Li_sv and Se at 500 eV": -6.697, "Li_AE_GW and Se_sv_GW at 900 eV": 25.01}, "error_in_%": {"Li and Se at 400 eV": -6.4, "Li_sv and Se at 500 eV": -129.1, "Li_AE_GW and Se_sv_GW at 900 eV": 8.8}}, {"distance_Å": 1.1, "all_electrons_eV": 15.52, "VASP_eV": {"Li and Se at 400 eV": 15.46, "Li_sv and Se at 500 eV": 1.575, "Li_AE_GW and Se_sv_GW at 900 eV": 16.32}, "error_in_%": {"Li and Se at 400 eV": -0.4, "Li_sv and Se at 500 eV": -89.9, "Li_AE_GW and Se_sv_GW at 900 eV": 5.2}}, {"distance_Å": 1.2, "all_electrons_eV": 10.19, "VASP_eV": {"Li and Se at 400 eV": 10.41, "Li_sv and Se at 500 eV": 5.44, "Li_AE_GW and Se_sv_GW at 900 eV": 10.48}, "error_in_%": {"Li and Se at 400 eV": 2.2, "Li_sv and Se at 500 eV": -46.6, "Li_AE_GW and Se_sv_GW at 900 eV": 2.9}}, {"distance_Å": 1.3, "all_electrons_eV": 6.311, "VASP_eV": {"Li and Se at 400 eV": 6.527, "Li_sv and Se at 500 eV": 5.221, "Li_AE_GW and Se_sv_GW at 900 eV": 6.399}, "error_in_%": {"Li and Se at 400 eV": 3.4, "Li_sv and Se at 500 eV": -17.3, "Li_AE_GW and Se_sv_GW at 900 eV": 1.4}}, {"distance_Å": 1.4, "all_electrons_eV": 3.488, "VASP_eV": {"Li and Se at 400 eV": 3.644, "Li_sv and Se at 500 eV": 3.32, "Li_AE_GW and Se_sv_GW at 900 eV": 3.511}, "error_in_%": {"Li and Se at 400 eV": 4.5, "Li_sv and Se at 500 eV": -4.8, "Li_AE_GW and Se_sv_GW at 900 eV": 0.7}}, {"distance_Å": 1.5, "all_electrons_eV": 1.388, "VASP_eV": {"Li and Se at 400 eV": 1.495, "Li_sv and Se at 500 eV": 1.453, "Li_AE_GW and Se_sv_GW at 900 eV": 1.4}}, {"distance_Å": 1.6, "all_electrons_eV": -0.185, "VASP_eV": {"Li and Se at 400 eV": -0.111, "Li_sv and Se at 500 eV": -0.089, "Li_AE_GW and Se_sv_GW at 900 eV": -0.176}}]}, "run_times": ["a free atom's levels in PySCF, in r²SCAN and then Hartree–Fock, to choose its frozen core, 2 runs (1 atoms): 3 to 7 s each on 16 vCPUs (AMD EPYC).", "all-electron runs of a free atom in PySCF: a search of its configurations in r²SCAN, and then LDA, PBE0, ωB97M-V, Hartree–Fock, MP2 and CCSD(T), 2 runs (1 atoms): 7 to 161 s each on 16 vCPUs (AMD EPYC).", "all-electron runs of the pair at each distance in PySCF: a search of its configurations in r²SCAN, and then LDA, PBE0, ωB97M-V, Hartree–Fock, MP2 and CCSD(T) (2 atoms): 2,141 s on 16 vCPUs (AMD EPYC).", "a search of the pair's configurations, in all-electron Hartree–Fock in PySCF (2 atoms): 65 s on 16 vCPUs (AMD EPYC).", "all-electron r²SCAN single points without spin in PySCF, of the pair and its atoms (2 atoms): 34 s on 16 vCPUs (AMD EPYC)."]}